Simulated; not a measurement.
{"formula": "C10H13ClN4O", "space_group": "Cc", "property": "band gap", "method": {"name": "HSE06, without phonons or spin–orbit coupling, but for the values that name the coupling", "program": "dft", "known_error": "In our tests on crystals of molecules or rare-gas atoms, HSE06's gap was 2 to 4.6 eV narrower than our G₀W₀'s and 3.8 narrower than one measured band gap, though 0.3 above one edge of absorption."}, "notes": ["HSE06's band edges were sought on its k-mesh, at points where the ground state's bands lie at or near their edges, and where its own levels pointed to a narrower gap. So a place that symmetry doesn't fix is usually taken from those bands, and is only rough.", "Coordinates of k are in the reciprocal axes of the conventional cell."], "values": {"band_gap_eV": 4.02, "gap_type": "indirect", "valence_top_at": "zone-boundary point k = (0.5, 0.5, 0)", "conduction_bottom_at": "near k = (0.85, 0, −0.55)", "least_direct_gap_eV": 4.06, "least_direct_gap_at": "zone-boundary point k = (0.5, 0.5, 0)", "band_gap_with_spin_orbit_eV": 4.02}, "structure": {"cell": {"a": 14.187, "b": 11.017, "c": 7.368, "beta": 115.93}, "sites": [["C", "4a", 0, 0.0616, 0], ["C", "4a", 0.0266, 0.3266, 0.4078], ["C", "4a", 0.034, 0.3003, 0.6165], ["C", "4a", 0.2538, 0.2104, 0.3109], ["C", "4a", 0.3268, 0.3044, 0.4165], ["C", "4a", 0.3272, 0.4128, 0.3153], ["C", "4a", 0.3339, 0.1649, 0.7615], ["C", "4a", 0.3402, 0.1877, 0.9705], ["C", "4a", 0.4218, 0.2883, 0.6009], ["C", "4a", 0.4421, 0.1399, 0.1362], ["H", "4a", 0.0313, 0.4251, 0.3913], ["H", "4a", 0.0328, 0.2021, 0.6385], ["H", "4a", 0.0809, 0.0587, 0.4148], ["H", "4a", 0.0894, 0.2843, 0.3835], ["H", "4a", 0.1091, 0.3347, 0.7296], ["H", "4a", 0.157, 0.0291, 0.1349], ["H", "4a", 0.1871, 0.24, 0.1705], ["H", "4a", 0.2649, 0.2097, 0.6488], ["H", "4a", 0.2723, 0.1431, 0.9747], ["H", "4a", 0.327, 0.0676, 0.729], ["H", "4a", 0.3336, 0.2855, 0.99], ["H", "4a", 0.4452, 0.0413, 0.1179], ["H", "4a", 0.4456, 0.1561, 0.2855], ["O", "4a", 0.2627, 0.1016, 0.3572], ["N", "4a", 0.0086, 0.1496, 0.1308], ["N", "4a", 0.0871, 0.0061, 0.0174], ["N", "4a", 0.4079, 0.481, 0.3516], ["N", "4a", 0.4264, 0.2121, 0.7461], ["Cl", "4a", 0.2104, 0.4631, 0.1181]], "relaxed_in": "r²SCAN+rVV10", "starting_structure": "a measured one from the Crystallography Open Database"}, "ground_state": {"method": "r²SCAN+rVV10", "program": "dft", "energy_above_hull_meV_per_atom": 216, "band_gap_eV": 3.19, "magnetic_order": "none"}, "notes_on_the_results": {"notes": ["Spin–orbit coupling doesn't change the gap in r²SCAN on this structure, and so is taken not to change HSE06's."]}, "run_times": {"this_property": ["HSE06 single point with band energies (58 atoms, 12 k-points, bands at 4 k-points): 39 s on 16 vCPUs (AMD EPYC).", "r²SCAN single point, 2 runs (58 atoms): 10 s (24 k-points) and 21 s (75 k-points) on 16 vCPUs (AMD EPYC).", "r²SCAN single point with band energies, 3 runs (58 atoms, 24 k-points): from 15 s (bands at 15 k-points) to 29 s (bands at 69 k-points) on 16 vCPUs (AMD EPYC), summing to 66 s.", "r²SCAN+SOC single point with band energies (58 atoms, 24 k-points, with a search for the band edges over many further k-points): 1.7 min on 16 vCPUs (AMD EPYC).", "Together these used 63 vCPU-minutes.", "Of these, the runs added for a study of the band edges with spin–orbit coupling (methods run: r²SCAN, r²SCAN+SOC) used 53 vCPU-minutes.", "A calculation may also rest on runs that weren't added for it."]}}